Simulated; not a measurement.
{"formula": "Sr3DyRhO6", "space_group": "R-3c", "property": "electric field gradients and quadrupole couplings", "method": {"name": "r²SCAN", "program": "our DFT code", "known_error": "In our tests on 74 crystals, 83 quadrupole couplings of various elements lay typically 10% from the measured ones, and within 25% four times in five, though small ones can be far off."}, "notes": ["The gradients are for atoms at rest. Vzz is the tensor's principal value of largest size. A coupling is the size of eQVzz/h, for the isotope's tabulated quadrupole moment Q (Stone, IAEA, INDC(NDS)-0833, 2021).", "Any hyperfine field from the 4f moments of Dy is left out.", "The remaining notes are on the crystal's structure and ground state.", "Dy is calculated as trivalent, with its 4f electrons held in the core, so their moment and levels are left out. Its PAW file is pslibrary's, regenerated with an added f projector that was set by agreement with VASP.", "The gap in r²SCAN is usually too narrow, but the 4f levels that are left out, above all Pr's and Tb's, can really lie inside a wide gap, and make the real one narrower still."], "structure": {"cell": {"a": 9.777, "c": 11.318}, "sites": [["Sr", "18e", 0.3695, 0, 0.25], ["Dy", "6a", 0, 0, 0.25], ["Rh", "6b", 0, 0, 0], ["O", "36f", 0.0224, 0.1789, 0.3876]], "relaxed_in": "r²SCAN", "starting_structure": "a calculated one from the Materials Project"}, "values": {"sites": {"Sr": {"Vzz_1e21_V_per_m2": 4.44, "asymmetry": 0.48, "isotope": "87Sr", "quadrupole_coupling_size_MHz": 32.7, "highest_NQR_line_MHz": 5.35}, "Dy": {"Vzz_1e21_V_per_m2": null}, "Rh": {"Vzz_1e21_V_per_m2": 3.13, "asymmetry": 0.0}, "O": {"Vzz_1e21_V_per_m2": 8.06, "asymmetry": 0.17, "Vzz_axis": "towards a neighbouring Rh", "isotope": "17O", "quadrupole_coupling_size_MHz": 4.99, "highest_NQR_line_MHz": 1.49}}}, "ground_state": {"method": "r²SCAN", "program": "our DFT code", "energy_above_hull_meV_per_atom": 0, "magnetic_order_without_4f_moments": "none"}, "notes_on_the_results": {"notes": ["In 10²¹ V/m², Vzz comes out as −33.9 (asymmetry 0.00) at Dy. That isn't given as a value, since the 4f electrons are frozen as a round shell, which leaves out their own gradient.", "By Löwdin's projections, O's p orbital along the axis of Vzz holds 1.52 electrons, and the two across it 1.72 each on average. These counts move charge from anions to cations, so they compare only between sites with like neighbours, and to about 0.03 electron. In our tests an imbalance of under 0.2 electron followed the gradient poorly."]}, "run_times": {"this_property": ["Our DFT code, r²SCAN single point with electric field gradients (22 atoms, 128 k-points): 19 s on 4 vCPUs (AMD EPYC).", "Our DFT code, r²SCAN single point (22 atoms, 128 k-points): 31 s on 4 vCPUs (AMD EPYC).", "Together these used 3.3 vCPU-minutes."]}}